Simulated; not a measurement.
{"formula": "Rb2ReF6", "space_group": "P-3m1", "property": "altermagnetism and spin splitting", "method": {"name": "r²SCAN", "program": "dft", "known_error": "Its classing of a given order agreed with a second analysis for all 137 antiferromagnets in our tests, so it is as sure as the calculated order and structure."}, "notes": ["These values belong to the calculated collinear order, which may well not be the real one, and another order would have others.", "The values leave out spin–orbit coupling.", "The remaining notes are on the crystal's structure and ground state.", "With spin–orbit coupling a gap in r²SCAN is usually too narrow, so it needn't be nearer the real one than the gap without.", "The magnetic orders were compared without spin–orbit coupling, which is strong on Re, and can change which is lowest.", "r²SCAN can choose the wrong magnetic order, or give one to a crystal that really has none."], "caution": "The crystal's structure or ground state is in some doubt; see the notes after the results.", "structure": {"cell": {"a": 6.024, "c": 4.723}, "sites": [["Rb", "2d", "1/3", "2/3", 0.2935], ["Re", "1a", 0, 0, 0], ["F", "6i", 0.1586, 0.8414, 0.7762]], "relaxed_in": "r²SCAN", "starting_structure": "a calculated one from the Materials Project"}, "values": {"is_altermagnet": false, "largest_spin_moment_within_a_sphere_μB": 1.47}, "ground_state": {"method": "r²SCAN", "program": "dft", "energy_above_hull_meV_per_atom": 0, "magnetic_order": "antiferromagnetic"}, "notes_on_the_results": {"notes": ["In the calculated order, spins are opposed in all of the Re–Re pairs at 4.72 Å and in 2/3 at 6.02 Å. The real crystal's pattern can be another.", "It isn't an altermagnet, since a translation takes one spin's atoms to the other's, which makes the two spins' bands the same at every k-point. None of the orders that were searched is one.", "The remaining notes are on the crystal's structure and ground state.", "Without a U, the gap in r²SCAN of a compound with moments on an open d shell can be several times too narrow."]}}